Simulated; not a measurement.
{"formula": "ErRe2", "space_group": "P6_3/mmc", "property": "plasma frequency and Fermi velocity", "method": {"name": "r²SCAN", "program": "Our DFT code and BoltzTraP2 26.3.1", "known_error": "In our tests on 28 metals, its plasma frequencies missed the measured ones by 13% in the median and were mostly too high, most of all in the magnets Fe and FeSn, at 1.7 and 2.6 times the measured."}, "notes": ["BoltzTraP2 interpolated the bands from 9768 irreducible k-points. The sums over the Fermi surface are at 300 K, without spin–orbit coupling. The plasma frequency is Drude's, unscreened. All electrons are taken to have one mean free path λ, which isn't calculated. Correlations that make electrons heavier are left out.", "The remaining notes are on the crystal's structure and ground state.", "Er is calculated as trivalent, with its 4f electrons held in the core, so their moment and levels are left out. Its PAW file is pslibrary's, regenerated with an added f projector that was set by agreement with VASP.", "The ground state's values with spin–orbit coupling are our DFT code's without it, plus the changes that VASP finds in r²SCAN, since our DFT code can't add it with our PAW files that hold 4f electrons in the core."], "caution": "Some of these results are doubtful; see the notes after them.", "structure": {"cell": {"a": 5.371, "c": 8.753}, "sites": [["Er", "4f", "1/3", "2/3", 0.0617], ["Re", "2a", 0, 0, 0], ["Re", "6h", 0.829, 0.658, 0.25]], "relaxed_in": "r²SCAN", "starting_structure": "a calculated one from the Materials Project"}, "values": {"plasma_frequency_eV": 4.11, "rms_fermi_velocity_1e5_m_per_s": 4.15, "resistivity_times_mean_free_path_1e-16_ohm_m2": 13.1, "lowest_plasma_frequency_eV": 3.93, "highest_plasma_frequency_eV": 4.45, "resistivity_times_mean_free_path_along_best_axis_1e-16_ohm_m2": 10.9, "resistivity_times_mean_free_path_along_worst_axis_1e-16_ohm_m2": 14.7}, "ground_state": {"method": "r²SCAN", "program": "our DFT code", "energy_above_hull_meV_per_atom": 0, "magnetic_order_without_4f_moments": "none"}, "notes_on_the_results": {"notes": ["The plasma frequency is 3.93 eV in the ab plane and 4.45 along c, with a root mean square of 4.11. On their own k-mesh, these sums have 0.68 states per eV and atom at the Fermi level.", "The resistivity times λ is 14.7 × 10⁻¹⁶ Ω m² in the ab plane and 10.9 along c, with a harmonic mean of 13.1.", "These figures aren't quite converged: between the two densest k-meshes that were used, the lowest, the middle and the highest plasma frequency differ by 0.00, 0.00 and 0.23 eV, and their root mean square by 2%."]}, "run_times": {"this_property": ["Our DFT code, r²SCAN single point with band energies (12 atoms, 320 k-points, bands at 48 k-points): 22 s on 4 vCPUs (AMD EPYC).", "Our DFT code, r²SCAN single point with band energies, 25 runs (12 atoms, 320 k-points): from 14 s (bands at 95 k-points) to 64 s (bands at 977 k-points) on 16 vCPUs (AMD EPYC), summing to 13 min.", "BoltzTraP2, band interpolation and Boltzmann transport, 5 runs (12 atoms): from 10 s (14 bands, 48 irreducible k-points) to 29 s (14 bands, 1,254 irreducible k-points) on 4 vCPUs (Intel Xeon), summing to 73 s.", "BoltzTraP2, band interpolation and Boltzmann transport, 2 runs (12 atoms, 14 bands): 79 s (3,600 irreducible k-points) and 12 min (9,768 irreducible k-points) on 32 vCPUs.", "Together these used 11 vCPU-hours."]}}